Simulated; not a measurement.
{"formula": "BaPtSn", "space_group": "P2_13", "property": "band gap", "method": {"name": "HSE06, without phonons or spin–orbit coupling", "program": "dft", "known_error": "In our tests HSE06 closed several narrow gaps, of up to 0.3 eV, and an optical one of 0.75 eV. A zero can also be false where the real crystal has a lower symmetry."}, "structure": {"cell": {"a": 7.15}, "sites": [["Ba", "4a", 0.3458, 0.3458, 0.3458], ["Pt", "4a", 0.081, 0.081, 0.081], ["Sn", "4a", 0.6606, 0.6606, 0.6606]], "relaxed_in": "r²SCAN", "starting_structure": "a calculated one, made by putting other elements into a structure from the Materials Project or the Crystallography Open Database and relaxing it with the learned potential PET-OMat"}, "values": {"band_gap_eV": 0.0, "band_gap_with_spin_orbit_eV": null}, "ground_state": {"method": "r²SCAN", "program": "dft", "energy_above_hull_meV_per_atom": 0, "band_gap_eV": 0.0, "band_gap_with_spin_orbit_eV": 0.0, "magnetic_order": "none"}, "notes_on_the_results": {"notes": ["HSE06 with spin–orbit coupling wasn't run, since so plain a metal would have no gap with it either."]}, "run_times": {"this_property": ["HSE06 single point with band energies (12 atoms, 54 k-points, bands at 1 k-point): 25 s on 16 vCPUs (AMD EPYC)."]}}